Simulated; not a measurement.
{"formula": "FeNi3", "space_group": "Pm-3m", "property": "formation and cohesive energy", "units": {"formation energy": "eV per atom", "cohesive energy": "eV per atom"}, "notes": ["The measured volume is a single paper's, mostly at room temperature, and other papers' can differ from it by 1 or 2%.", "These energies are for 0 K, without zero-point motion, and without spin–orbit coupling unless their method names it.", "The starting structure is a measured one from the Crystallography Open Database, with 4 atoms in the primitive cell.", "Each ground state has the lowest of a few collinear magnetic orders, which needn't be the real crystal's.", "A method without structure_from relaxed the crystal itself. Its time sums all of its runs on this crystal, with any search of magnetic orders. A method with structure_from starts from that ground state, whose runs its time leaves out, and so does one with relaxed_again_from, which then relaxes the crystal by its own method. Runs on elements and free atoms, which many crystals share, are mostly left out too. Machines differ, so like runs' times can differ severalfold. K-points are counted before symmetry."], "notes_on_several_methods": [{"methods": ["B3LYP", "HSE06", "HSE06+D3", "HSEsol", "PBE0", "r²SCAN0", "r²SCANh"], "note": "Elemental Ni's magnetic order and energy are in doubt, since its d orbitals have several states. In our tests in HSE06, a ferromagnet of lower symmetry lay 0.05 eV per atom below the cubic one that was compared."}], "calculated": {"the local density approximation": [{"method": "LDA", "program": "our DFT code", "notes": ["Its PAW files were made for PBE, and in tests two programs' LDA formation energies typically differed by 0.01 eV per atom, and by 0.02 in oxides."], "values": {"formation energy": -0.028}, "volume_above_measured_percent": -8.1, "magnetic_order": "ferromagnetic", "vCPU_hours": 0.3, "longest_run": "Our DFT code, LDA single point (16 atoms, 256 k-points, spin-polarised, light settings): 50 s on 4 vCPUs (Intel Xeon)"}], "GGAs": [{"method": "AM05", "program": "VASP 6.6.1", "values": {"formation energy": -0.071}, "volume_above_measured_percent": -5.0, "magnetic_order": "ferromagnetic", "notes_on_the_results": {"notes": ["Its formation energy is from hcp Fe (space group P6_3/mmc, antiferromagnetic in AM05, unlike the real metal; AM05 puts this form 46 meV per atom lower than bcc Fe) and ferromagnetic fcc Ni (space group Fm-3m)."]}}, {"method": "BLYP", "program": "our DFT code", "values": {"formation energy": -0.087}, "volume_above_measured_percent": 4.7, "magnetic_order": "ferromagnetic", "vCPU_hours": 0.3, "longest_run": "Our DFT code, BLYP relaxation (4 atoms, 864 k-points, spin-polarised, 6 steps): 72 s on 4 vCPUs (AMD EPYC)"}, {"method": "PBE", "program": "our DFT code", "values": {"formation energy": -0.09}, "volume_above_measured_percent": -0.1, "magnetic_order": "ferromagnetic", "vCPU_hours": 0.45, "longest_run": "Our DFT code, PBE relaxation (8 atoms, 968 k-points, spin-polarised, 5 steps): 51 s on 16 vCPUs (Intel Xeon)"}, {"method": "PBEsol", "program": "our DFT code", "values": {"formation energy": -0.073}, "volume_above_measured_percent": -4.7, "magnetic_order": "ferromagnetic", "vCPU_hours": 0.31, "longest_run": "Our DFT code, PBEsol single point (8 atoms, 980 k-points, spin-polarised): 39 s on 4 vCPUs (Intel Xeon)", "notes_on_the_results": {"notes": ["Its formation energy is from hcp Fe (space group P6_3/mmc, antiferromagnetic in PBEsol, unlike the real metal; PBEsol puts this form 37 meV per atom lower than bcc Fe) and ferromagnetic fcc Ni (space group Fm-3m)."]}}, {"method": "revPBE", "program": "our DFT code", "values": {"formation energy": -0.096}, "volume_above_measured_percent": 2.0, "magnetic_order": "ferromagnetic", "vCPU_hours": 0.34, "longest_run": "Our DFT code, revPBE relaxation (4 atoms, 4,394 k-points, spin-polarised, 4 steps): 76 s on 4 vCPUs (Intel Xeon)"}, {"method": "RPBE", "program": "our DFT code", "values": {"formation energy": -0.098}, "volume_above_measured_percent": 2.9, "magnetic_order": "ferromagnetic", "vCPU_hours": 0.3, "longest_run": "Our DFT code, RPBE single point (16 atoms, 256 k-points, spin-polarised, light settings): 51 s on 4 vCPUs (Intel Xeon)"}], "GGAs with dispersion forces": [{"method": "BEEF-vdW", "program": "VASP 6.6.1", "values": {"formation energy": -0.101}, "volume_above_measured_percent": 2.1, "magnetic_order": "ferromagnetic"}, {"method": "optB88-vdW", "program": "VASP 6.6.1", "values": {"formation energy": -0.085}, "volume_above_measured_percent": -0.7, "magnetic_order": "ferromagnetic"}, {"method": "PBE+D3", "program": "our DFT code", "values": {"formation energy": -0.082}, "volume_above_measured_percent": -3.2, "magnetic_order": "ferromagnetic", "vCPU_hours": 0.65, "longest_run": "Our DFT code, PBE+D3 relaxation (4 atoms, 5,324 k-points, spin-polarised, 4 steps): 83 s on 4 vCPUs (Intel Xeon)"}, {"method": "rev-vdW-DF2", "program": "VASP 6.6.1", "values": {"formation energy": -0.086}, "volume_above_measured_percent": -2.2, "magnetic_order": "ferromagnetic"}, {"method": "revPBE+D3", "program": "our DFT code", "values": {"formation energy": -0.08}, "volume_above_measured_percent": -4.2, "magnetic_order": "ferromagnetic", "vCPU_hours": 0.28, "longest_run": "Our DFT code, revPBE+D3 single point (8 atoms, 980 k-points, spin-polarised): 36 s on 4 vCPUs (Intel Xeon)"}, {"method": "rVV10", "program": "VASP 6.6.1", "values": {"formation energy": -0.076}, "volume_above_measured_percent": 1.3, "magnetic_order": "ferromagnetic"}, {"method": "vdW-DF-cx", "program": "VASP 6.6.1", "values": {"formation energy": -0.087}, "volume_above_measured_percent": -3.9, "magnetic_order": "ferromagnetic"}, {"method": "vdW-DF2", "program": "VASP 6.6.1", "values": {"formation energy": -0.078}, "volume_above_measured_percent": 7.7, "magnetic_order": "ferromagnetic"}, {"method": "vdW-DF3-opt2", "program": "VASP 6.6.1", "values": {"formation energy": -0.085}, "volume_above_measured_percent": -2.6, "magnetic_order": "ferromagnetic"}], "meta-GGAs": [{"method": "LAK", "program": "VASP 6.6.1", "values": {"formation energy": -0.139}, "volume_above_measured_percent": 3.8, "magnetic_order": "ferromagnetic"}, {"method": "MS2", "program": "VASP 6.6.1", "notes": ["In our tests on magnetic metals, MS2's runs in VASP on one structure settled in states up to 0.17 eV per atom apart."], "values": {"formation energy": -0.096}, "volume_above_measured_percent": -3.7, "magnetic_order": "ferromagnetic"}, {"method": "OFR2", "program": "VASP 6.6.1", "notes": ["In our tests this functional took one or more elements, which it isn't run on, to energies that seem too low by over 0.1 eV per atom. A compound could do the same."], "values": {"formation energy": -0.09}, "volume_above_measured_percent": -4.1, "magnetic_order": "ferromagnetic"}, {"method": "revTPSS", "program": "VASP 6.6.1", "notes": ["In our tests this functional took one or more elements, which it isn't run on, to energies that seem too low by over 0.1 eV per atom. A compound could do the same."], "values": {"formation energy": -0.093}, "volume_above_measured_percent": -4.9, "magnetic_order": "ferromagnetic"}, {"method": "r²SCAN", "program": "our DFT code", "values": {"formation energy": -0.13, "cohesive energy": 4.79}, "volume_above_measured_percent": -2.6, "magnetic_order": "ferromagnetic", "vCPU_hours": 0.84, "longest_run": "Our DFT code, r²SCAN single point (16 atoms, 256 k-points, spin-polarised, light settings): 72 s on 4 vCPUs (Intel Xeon Platinum 8488C)"}, {"method": "r²SCAN", "program": "VASP 6.6.1", "values": {"formation energy": -0.13, "cohesive energy": 4.77}, "volume_above_measured_percent": -2.8, "magnetic_order": "ferromagnetic"}, {"method": "r²SCAN+D3", "program": "our DFT code", "values": {"formation energy": -0.127}, "volume_above_measured_percent": -4.0, "magnetic_order": "ferromagnetic", "vCPU_hours": 0.59, "longest_run": "Our DFT code, r²SCAN+D3 single point (16 atoms, 256 k-points, spin-polarised, light settings): 77 s on 4 vCPUs (Intel Xeon)"}, {"method": "r²SCAN+D4", "program": "our DFT code", "values": {"formation energy": -0.128}, "volume_above_measured_percent": -3.4, "magnetic_order": "ferromagnetic", "vCPU_hours": 0.64, "longest_run": "Our DFT code, r²SCAN+D4 relaxation (8 atoms, 432 k-points, spin-polarised, 6 steps): 54 s on 16 vCPUs (Intel Xeon)"}, {"method": "r²SCAN+rVV10", "program": "our DFT code", "values": {"formation energy": -0.13, "cohesive energy": 5.04}, "volume_above_measured_percent": -3.6, "magnetic_order": "ferromagnetic", "vCPU_hours": 1.0, "longest_run": "Our DFT code, r²SCAN+rVV10 relaxation (8 atoms, 432 k-points, spin-polarised, 6 steps): 62 s on 16 vCPUs (AMD EPYC)"}], "hybrid functionals": [{"method": "B3LYP", "program": "our DFT code", "values": {"formation energy": -0.202}, "volume_above_measured_percent": 4.2, "magnetic_order": "ferromagnetic", "vCPU_hours": 55, "longest_run": "Our DFT code, B3LYP single point (8 atoms, 432 k-points, spin-polarised): 33 min on 32 vCPUs (Intel Xeon)"}, {"method": "HSE06", "program": "our DFT code", "values": {"formation energy": -0.242}, "volume_above_measured_percent": 1.0, "magnetic_order": "ferromagnetic", "vCPU_hours": 29, "longest_run": "Our DFT code, HSE06 relaxation (8 atoms, 432 k-points, spin-polarised, 9 steps): 28 min on 32 vCPUs (Intel Xeon)", "notes_on_the_results": {"notes": ["Its formation energy is from ferromagnetic bcc Fe (space group Im-3m) and fcc Ni (space group Fm-3m, antiferromagnetic in the lowest state that our search found in HSE06, unlike the real metal)."]}}, {"method": "HSE06+D3", "program": "our DFT code", "values": {"formation energy": -0.243}, "volume_above_measured_percent": -3.0, "magnetic_order": "ferromagnetic", "vCPU_hours": 20, "longest_run": "Our DFT code, HSE06+D3 relaxation (8 atoms, 432 k-points, spin-polarised, 5 steps): 11 min on 32 vCPUs (Intel Xeon)"}, {"method": "HSEsol", "program": "our DFT code", "values": {"formation energy": -0.244}, "volume_above_measured_percent": -2.6, "magnetic_order": "ferromagnetic", "vCPU_hours": 22, "longest_run": "Our DFT code, HSEsol single point (8 atoms, 432 k-points, spin-polarised): 13 min on 32 vCPUs (Intel Xeon)"}, {"method": "PBE0", "program": "our DFT code", "values": {"formation energy": -0.254}, "volume_above_measured_percent": 1.0, "magnetic_order": "ferromagnetic", "vCPU_hours": 34, "longest_run": "Our DFT code, PBE0 relaxation (8 atoms, 432 k-points, spin-polarised, 5 steps): 20 min on 32 vCPUs (Intel Xeon)", "notes_on_the_results": {"notes": ["Its formation energy is from ferromagnetic bcc Fe (space group Im-3m) and fcc Ni (space group Fm-3m, antiferromagnetic in the lowest state that our search found in PBE0, unlike the real metal)."]}}, {"method": "r²SCAN0", "program": "our DFT code", "values": {"formation energy": -0.236}, "volume_above_measured_percent": -0.1, "magnetic_order": "ferromagnetic", "vCPU_hours": 26, "longest_run": "Our DFT code, r²SCAN0 relaxation (8 atoms, 432 k-points, spin-polarised, 7 steps): 17 min on 32 vCPUs (AMD EPYC)", "notes_on_the_results": {"notes": ["Its formation energy is from ferromagnetic bcc Fe (space group Im-3m) and fcc Ni (space group Fm-3m, antiferromagnetic in the lowest state that our search found in r²SCAN0, unlike the real metal)."]}}, {"method": "r²SCANh", "program": "our DFT code", "values": {"formation energy": -0.186}, "volume_above_measured_percent": -1.5, "magnetic_order": "ferromagnetic", "vCPU_hours": 24, "longest_run": "Our DFT code, r²SCANh single point (8 atoms, 432 k-points, spin-polarised): 26 min on 32 vCPUs (Intel Xeon)"}]}, "without_a_value": [{"methods": ["optB86b-vdW in VASP"], "why": "It ran, and gave no value of this that we count. Its report says: Elemental Fe couldn't be calculated in optB86b-vdW, so there is no formation energy."}, {"methods": ["PBE+U in our DFT code"], "why": "Our set-up doesn't run it: PBE+U's Hubbard U and elements' energies were fitted to oxides, and don't hold in an alloy."}, {"methods": ["SCAN in VASP"], "why": "Our set-up doesn't run it."}]}